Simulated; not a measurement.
{"formula": "TiPd9Te2", "space_group": "P4/mmm", "property": "relaxed structure and formation energy", "method": {"name": "r²SCAN", "program": "dft", "known_error": "On alloys and other crystals with few anions or none in our tests, it missed measured formation enthalpies by 0.05 eV per atom and volumes by 1.5% on average. Its competing phases and elements may have used any of our builds. Put on one zero, their energies agreed within 0.13 meV per atom in nine of ten, but about one magnetic run in fifty ended in another state."}, "notes": ["A learned potential took the relaxation's first steps, and DFT finished it. No distortion of lower symmetry was looked for, except any that an order of spins or orbitals brings, so the crystal may be unstable against one.", "The values with spin–orbit coupling rest on a further run, with no atom moved. All the others leave it out.", "The hull is built from a list of measured and predicted phases of these elements, in the same method. Most of those were relaxed by a learned potential and then loosely by DFT, which in a few left the potential's cell as it was.", "In our tests the cohesive energies of 22 transition metals missed by 0.4 eV per atom on average, and a compound carries its elements' errors in proportion.", "The states at the Fermi level are averaged over about 0.1 eV.", "A label such as Pd1 counts that element's sites, in the structure's order.", "Our list of phases has no other structure of this formula, so none was compared."], "values": {"formation_energy_eV_per_atom": -0.335, "energy_above_hull_meV_per_atom": 84, "cohesive_energy_eV_per_atom": 4.18, "band_gap_eV": 0.0, "states_at_fermi_level_per_eV_per_atom": 0.69, "unenhanced_sommerfeld_coefficient_mJ_per_K2_per_mol_of_atoms": 1.63, "density_g_per_cm3": 10.76, "volume_Å3_per_atom": 16.22, "magnetic_order": "none", "formation_energy_with_spin_orbit_eV_per_atom": -0.328, "band_gap_with_spin_orbit_eV": 0.0, "states_at_fermi_level_with_spin_orbit_per_eV_per_atom": 0.72, "dimensions_of_bonding": 3, "is_polar": false, "nearest_neighbours_Å": {"Pd–Pd": 2.72, "Ti–Pd": 2.72, "Pd–Te": 2.82}, "neighbours": {"Ti": "12 Pd (8 at 2.72 and 4 at 2.81 Å) [cuboctahedron]", "Pd1": "8 Pd at 2.72 Å and 4 Ti at 2.81 Å [cuboctahedron]", "Pd2": "8 Pd (4 at 2.81 and 4 at 3.00 Å) and 4 Te at 2.83 Å", "Pd3": "4 Te at 2.82 Å and 8 Pd (4 at 2.87 and 4 at 3.00 Å)", "Pd4": "2 Ti at 2.72 Å, 8 Pd (2 at 2.72, 4 at 2.81 and 2 at 2.87 Å) and 2 Te at 3.05 Å", "Te": "12 Pd (4 at 2.82, 4 at 2.83 and 4 at 3.05 Å) [TePd₁₂ cuboctahedron]"}, "shortest_distances_of_other_pairs_Å": {"Ti–Ti": 3.97}, "lowest_mixture_of_other_formulas": [{"formula": "Pd3Te2", "space_group": "R32", "share_of_atoms": 0.417, "formation_energy_eV_per_atom": -0.398, "structure_is_from": "OQMD"}, {"formula": "TiPd5", "space_group": "Cmmm", "share_of_atoms": 0.333, "formation_energy_eV_per_atom": -0.491, "structure_is_by_analogy": true}, {"formula": "TiPd8", "space_group": "I4/mmm", "share_of_atoms": 0.25, "formation_energy_eV_per_atom": -0.357, "structure_is_by_analogy": true}], "energy_above_that_mixture_meV_per_atom": 84}, "structure": {"cell": {"a": 3.969, "c": 12.355}, "sites": [["Ti", "1a", 0, 0, 0], ["Pd", "1c", 0.5, 0.5, 0], ["Pd", "2e", 0, 0.5, 0.5], ["Pd", "2h", 0.5, 0.5, 0.3178], ["Pd", "4i", 0, 0.5, 0.15], ["Te", "2g", 0, 0, 0.3372]], "relaxed_in": "r²SCAN", "before_relaxation": {"source": "a calculated one from the Alexandria database", "space_group": "P4/mmm", "cell": {"a": 3.998, "c": 12.453}, "sites": [["Ti", "1a", 0, 0, 0], ["Pd", "1c", 0.5, 0.5, 0], ["Pd", "2e", 0, 0.5, 0.5], ["Pd", "2h", 0.5, 0.5, 0.3182], ["Pd", "4i", 0, 0.5, 0.1509], ["Te", "2g", 0, 0, 0.337]]}}, "notes_on_the_results": {"notes": ["Through their 4 Te, Pd2 and Pd3 each share edges with 12 Pd, and corners with 20 Pd (Pd–Te–Pd 113 to 176°). Through its 2 Te, Pd4 shares edges with 3 Pd, and corners with 16 Pd (Pd–Te–Pd 55 to 176°). That count leaves out Ti.", "The formation energy is relative to ω-Ti (lower in r²SCAN than its usual form), fcc Pd (ferromagnetic in r²SCAN, unlike the real metal; the moments lower that metal by about 10 meV per Pd atom) and trigonal Te.", "No lower state came from starting with parallel or opposed spins."]}, "run_times": {"relaxation_and_ground_state": ["The learned potential PET-MAD, first guess at the structure, which DFT may not use (12 atoms): 14 s on 4 vCPUs (Intel Xeon).", "r²SCAN single point, 10 runs (12 atoms): from 9 s (196 k-points, light settings) to 32 s (486 k-points) on 4 vCPUs (Intel Xeon), summing to 3.2 min.", "r²SCAN single point, 5 runs (spin-polarised, light settings): from 11 s (12 atoms, 243 k-points) to 62 s (24 atoms, 128 k-points) on 16 vCPUs (Intel Xeon), summing to 2.7 min.", "r²SCAN relaxation (12 atoms, 196 k-points, 5 steps): 17 s on 16 vCPUs (Intel Xeon).", "r²SCAN single point with band energies (12 atoms, 256 k-points, bands at 126 k-points): 12 s on 16 vCPUs (Intel Xeon).", "r²SCAN single point with density of states (12 atoms, 150 k-points, 1,200-point k-mesh for the density of states): 14 s on 16 vCPUs (Intel Xeon).", "r²SCAN+SOC single point with density of states (12 atoms, 150 k-points, 1,200-point k-mesh for the density of states): 23 s on 16 vCPUs (AMD EPYC).", "Together these used 75 vCPU-minutes."]}}